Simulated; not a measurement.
{"formula": "SrAgGaF6", "space_group": "P-31c", "property": "band gap", "method": {"name": "HSE06, without phonons or spin–orbit coupling, but for the values that name the coupling", "program": "dft", "known_error": "In our tests on ten ionic halides to which it gave 4 to 6 eV, HSE06 was 1.1 to 2.6 eV narrower than the measured band gap."}, "notes": ["The change that spin–orbit coupling makes to the gap is from HSE06 made self-consistent with it."], "values": {"band_gap_eV": 4.59, "gap_type": "direct", "valence_top_at": "Γ", "conduction_bottom_at": "Γ", "least_direct_gap_eV": 4.59, "band_gap_with_spin_orbit_eV": 4.47, "least_direct_gap_with_spin_orbit_eV": 4.47}, "structure": {"cell": {"a": 5.975, "c": 8.471}, "sites": [["Ag", "2b", 0, 0, 0], ["Sr", "2c", "1/3", "2/3", 0.25], ["Ga", "2d", "2/3", "1/3", 0.25], ["F", "12i", 0.0683, 0.4009, 0.6272]], "relaxed_in": "r²SCAN", "starting_structure": "a calculated one from the Alexandria database"}, "ground_state": {"method": "r²SCAN", "program": "dft", "energy_above_hull_meV_per_atom": 68, "band_gap_eV": 3.04, "magnetic_order": "none"}, "run_times": {"this_property": ["HSE06 single point with band energies (18 atoms, 24 k-points, bands at 1 k-point): 24 s on 16 vCPUs (AMD EPYC).", "r²SCAN+SOC single point with band energies (18 atoms, 24 k-points, with a search for the band edges over many further k-points): 17 s on 16 vCPUs (AMD EPYC).", "HSE06+SOC single point (18 atoms, 24 k-points): 1.7 min on 16 vCPUs (AMD EPYC).", "Together these used 38 vCPU-minutes."]}}